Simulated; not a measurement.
{"series": "Capture at the levels of Sc_Hf–Ti_Hf in Hf₀.₅Zr₀.₅O₂ in hafnia's polar orthorhombic form, with Hf and Zr in alternate (001) planes", "what_changes": "the charge", "about": "These values are gathered from the members' own records, and the series may have further members that aren't given here. A pair of members is compared in the methods that have both. The methods disagree on it if two put it in opposite orders, each by more than any stated margin, and it's otherwise too close to tell if one is within that margin. Signs are counted likewise. A percentage is null where the mean size is within the margin. Agreement between methods doesn't show that they're right.", "quantities": [{"quantity": "the level above the valence band, in eV", "methods_and_checks": ["DFT, in supercells of 120 to 224 sites, with the screened hybrid HSE06, r²SCAN with 1/ε∞ of exact exchange (DD-r²SCAN), the middle-range hybrid HISS and plain r²SCAN. Each has its own band edges and its own curves, along the line between the two charges' minima. A small v is a vacancy. HSE06's levels passed their lab check, missing 55 measured ones, mostly in Si, Ge and GaN, by 0.13 eV on average (10% of the gap), while HISS's and r²SCAN's failed it. HSE06's differences within a host missed by 0.14 eV, nearly their own mean size, its only three in oxides were about 0.4 eV too shallow, and no gate oxide or silicon nitride was checked."], "members": [{"member": "(+1/0)", "note": "Its own record has further notes. It's outside the gap in r²SCAN. The search for starts, in HSE06 or r²SCAN, met a state well under its own lowest Sc_Hf–Ti_Hf(+1), at this charge or another, in which the host had rearranged further or another defect had formed. That state wasn't taken as a start. The search for starts, in HSE06 or r²SCAN, met a state well under its own lowest Sc_Hf–Ti_Hf(0), at this charge or another, in which the host had rearranged further or another defect had formed. That state wasn't taken as a start.", "HSE06": 0.5, "DD-r²SCAN": 0.9, "HISS": 1.02, "r²SCAN": -0.12}, {"member": "(0/-1)", "note": "Its own record has further notes. The search for starts, in HSE06 or r²SCAN, met a state well under its own lowest Sc_Hf–Ti_Hf(0), at this charge or another, in which the host had rearranged further or another defect had formed. That state wasn't taken as a start.", "HSE06": 0.82, "DD-r²SCAN": 1.23, "HISS": 1.34, "r²SCAN": 0.18}, {"member": "(-1/-2)", "note": "Its own record has further notes.", "HSE06": 3.93, "DD-r²SCAN": 4.21, "HISS": 4.12, "r²SCAN": 3.5}, {"member": "(-2/-3)", "note": "Its own record has further notes.", "HSE06": 5.24, "DD-r²SCAN": 5.53, "HISS": 5.81, "r²SCAN": 4.35}], "agreement": {"margin": 0.03, "all methods": {"on_each_pair's_order": {"agree": 6, "disagree": 0}}, "DD-r²SCAN against HSE06": {"on_each_member's_sign": {"agree": 4, "disagree": 0}, "on_each_pair's_order": {"agree": 6, "disagree": 0}, "mean_difference": 0.345, "mean_absolute_difference_as_percent_of_the_mean_size": 13.2, "mean_absolute_difference_in_changes_between_members_as_percent_of_their_mean_size": 2.9}, "HISS against HSE06": {"on_each_member's_sign": {"agree": 4, "disagree": 0}, "on_each_pair's_order": {"agree": 6, "disagree": 0}, "mean_difference": 0.45, "mean_absolute_difference_as_percent_of_the_mean_size": 17.2, "mean_absolute_difference_in_changes_between_members_as_percent_of_their_mean_size": 6.6}, "r²SCAN against HSE06": {"on_each_pair's_order": {"agree": 6, "disagree": 0}, "mean_difference": -0.645, "mean_absolute_difference_as_percent_of_the_mean_size": 24.6, "mean_absolute_difference_in_changes_between_members_as_percent_of_their_mean_size": 8.1}}}, {"quantity": "the mean of the two charges' relaxation energies, in eV", "methods_and_checks": ["DFT, in supercells of 120 to 224 sites, with the screened hybrid HSE06, r²SCAN with 1/ε∞ of exact exchange (DD-r²SCAN), the middle-range hybrid HISS and plain r²SCAN. Each has its own band edges and its own curves, along the line between the two charges' minima. A small v is a vacancy. These missed their lab check: 20 in HSE06, mostly in GaN, were too large by 0.17 eV on average (53% of their mean), as an offset and not a factor, though changes within a host were good to 28%."], "members": [{"member": "(+1/0)", "note": "Its own record has further notes. HSE06's, DD-r²SCAN's and r²SCAN's rest on an extended curve.", "HSE06": 1.14, "DD-r²SCAN": 1.25, "HISS": 1.38}, {"member": "(0/-1)", "note": "Its own record has further notes. HSE06's, DD-r²SCAN's and r²SCAN's rest on an extended curve.", "HSE06": 1.33, "DD-r²SCAN": 1.41, "HISS": 1.53, "r²SCAN": 1.02}, {"member": "(-1/-2)", "note": "Its own record has further notes.", "HSE06": 1.12, "DD-r²SCAN": 1.16, "HISS": 1.26, "r²SCAN": 0.93}, {"member": "(-2/-3)", "note": "Its own record has further notes. r²SCAN's rests on an extended curve.", "HSE06": 0.89, "DD-r²SCAN": 0.95, "HISS": 1.07, "r²SCAN": 0.66}]}, {"quantity": "the classical barrier to capturing an electron, in eV, where the level is in the gap and the curves give one under 2.5", "methods_and_checks": ["DFT, in supercells of 120 to 224 sites, with the screened hybrid HSE06, r²SCAN with 1/ε∞ of exact exchange (DD-r²SCAN), the middle-range hybrid HISS and plain r²SCAN. Each has its own band edges and its own curves, along the line between the two charges' minima. A small v is a vacancy. These missed their lab check: half of 16 in HSE06 were 0.12 to 2.3 eV where the measured activation energy is under 0.09, so a high one doesn't show that the real capture is slow."], "members": [{"member": "(+1/0)", "note": "Its own record has further notes. HSE06's is over 2.5."}, {"member": "(0/-1)", "note": "Its own record has further notes."}, {"member": "(-1/-2)", "note": "Its own record has further notes. r²SCAN's rests on an extended curve.", "HSE06": 0.08, "r²SCAN": 0.0}, {"member": "(-2/-3)", "note": "Its own record has further notes.", "HSE06": 0.07, "DD-r²SCAN": 0.0, "HISS": 0.03}]}, {"quantity": "the classical barrier to capturing a hole, in eV, where the level is in the gap and the curves give one under 2.5", "methods_and_checks": ["DFT, in supercells of 120 to 224 sites, with the screened hybrid HSE06, r²SCAN with 1/ε∞ of exact exchange (DD-r²SCAN), the middle-range hybrid HISS and plain r²SCAN. Each has its own band edges and its own curves, along the line between the two charges' minima. A small v is a vacancy. These missed their lab check: half of 16 in HSE06 were 0.12 to 2.3 eV where the measured activation energy is under 0.09, so a high one doesn't show that the real capture is slow."], "members": [{"member": "(+1/0)", "note": "Its own record has further notes. HSE06's and DD-r²SCAN's rest on an extended curve.", "HSE06": 0.08, "DD-r²SCAN": 0.02, "HISS": 0.02}, {"member": "(0/-1)", "note": "Its own record has further notes. HSE06's, DD-r²SCAN's and r²SCAN's rest on an extended curve.", "HSE06": 0.04, "DD-r²SCAN": 0.0, "HISS": 0.01}, {"member": "(-1/-2)", "note": "Its own record has further notes."}, {"member": "(-2/-3)", "note": "Its own record has further notes. HSE06's is over 2.5."}]}]}